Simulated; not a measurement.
{"title": "InF₃ leaving (*As)(*AsH)(*F)InF₂, on bare InAs(110) (after 3 HF)", "sort": "desorption of a product", "process": "chemical etching, by neutral molecules or atoms in a vacuum, with no ions, light or solvent", "equation": "(*As)(*AsH)(*F)InF₂ → the surface without it + InF₃(g)", "notation": "A star marks an atom that is bound to the rest of the solid, a dot a dangling bond, and (g) one molecule or atom in the gas.", "surface": "bare InAs(110). The surface had already been through *In + *As + HF(g) → *In–F + *As–H. Then came *InF + *As + HF(g) → *InF–F + *As–H. Then came *InF₂ + *As + HF(g) → *InF₂–F + *As–H. Each earlier step gave the lowest such product that a search found, whatever its barrier. A freer search of one of those steps ended with another bond broken, and the search for this step didn't start from that form, whatever its energy.", "series": [{"series": "A surface atom desorbs with its end groups (the earlier steps: 3 × HF on one cation; what leaves with it: F₃)", "what_changes": "the surface and its site", "here": "bare InAs(110); In"}, {"series": "A surface atom desorbs with its end groups (the surface: bare InAs(110); the earlier steps: 3 × HX on one In; what leaves with it: X₃; the atom: In)", "what_changes": "the halogen X", "here": "F"}], "method": {"slab": "The slab was cut from the bulk crystal, with 5 atomic layers and a bare, relaxed back. The lowest 2 are held. For this record DFT relaxed all but the 24 held atoms of the slab's 66 (In₃₀As₃₀H₃F₃), in a periodic cell of 12.90 by 12.16 Å at 90° (1.57 nm²) that is 25 Å high.", "dft": "Plane-wave PAW DFT, with a cutoff of 570 eV (around which the plane waves fade out), a 2×2 mesh of k-points shifted from Γ by 0.5 and 0.5 of a step, Gaussian smearing of 0.01 eV and a dipole correction. Each gas is one molecule in a box, at the same cutoff. Structures were converged on r²SCAN+rVV10's own forces, to 0.03 eV/Å unless a doubt says otherwise, by our optimiser, in which a learned potential only chooses the next point. Each energy is then a single point with a search for lower electronic states, magnetic ones included. The values in HSE06-D3(BJ), rev-vdW-DF2, RPBE and ωB97M-V are such single points on r²SCAN+rVV10's structures, and not those methods' own minima or saddles. RPBE has no dispersion term, so can put a state that dispersion binds, as it does a large adsorbed molecule, far too high.", "search": "Paths were searched with the potential PET-MAD (PET-MAD-S 1.6, learned from r²SCAN without spin), with D3(BJ) added. From 1 choice of reacting atoms it relaxed 110 poses with the bonds half made, tried to climb from 6 of them to saddles, and drove the bonds from 10 other starts, and found 14 paths, repeats included. 4 of the lowest paths were then tried in DFT. The record gives the lowest, preferring those without side reactions. Each saddle has a negative curvature in DFT, and was followed down on both sides. A lower path, or another reaction altogether, may exist. Beside those counts, a second search from 21 new starts, with another learned potential, offered DFT two further paths. The path that is given came from it. The lowest product was also sought by a second search, from new starts.", "zero_point_terms": "They are harmonic, from the vibrations of 14 atoms at and around the reacting bonds, with all the others held.", "warnings": "The optimiser's points go through the program's interface for dynamics, which can warn of a trajectory's energy whenever the search jumps to an unrelated structure. A real change of electronic state at a given structure shows against its single point, and is then listed as a doubt."}, "known_errors": ["This sort of step hasn't been checked against measurements. Where 17 saddles from the same search were set against experiments, mostly for small molecules on silicon and metals, r²SCAN+rVV10's energy from the gas was off by 0.38 eV on average (70% of their mean size), and too low in 16.", "In a random 44 steps with a whole barrier, a harder search from another seed moved that by a mean 0.04 eV (3%), and lowered no highest saddle by over 0.05 eV, but in two it found only a barrier 0.3 or 0.5 eV (5 or 48%) higher. Of eight with a partial or stray path, it lowered one by 1.05 eV (75% of those barriers' mean). Of 11 with no barrier, it gave a saddle in one. ", "Energies are electronic ones, extrapolated to no smearing, with no zero-point, thermal or entropy terms and no spin–orbit coupling. They hold for this slab and coverage, and the slab's size wasn't varied for this case.", "A surface that earlier steps prepared may not be in its lowest form. "], "doubts": ["Some of these results are doubtful; see the notes after them."], "reacting_bonds": {"mechanism_searched": "The reacting In atom and its F₃ are drawn away from every atom that holds them. They may rest on others before they desorb.", "site_and_mechanism": "directly", "bonds_to_break": ["In49–As43", "In49–As59", "F63–In53"]}, "outcome": "Two saddles were found on the path. The step's largest rise is from the surface before the step to the products apart. The group first moves to another site (In49–As56 and In51–F65 formed), so the saddles are those of that move, and not of its leaving.", "values": [{"quantity": "barrier, for a move to another site", "definition": "The energy of saddle 1 less that of the surface before the step. It's the path's largest rise from a minimum to a later saddle. Each method takes its own largest such value, among the sound states that it calculated, so in HSE06-D3(BJ) it's from the surface before the step to saddle 2.", "eV": {"r²SCAN+rVV10": 0.73, "HSE06-D3(BJ)": 0.73, "rev-vdW-DF2": 0.63, "RPBE": 0.7, "ωB97M-V": 0.75}, "agreement": "The slab's 4 methods with dispersion span 0.12 eV, or 16% of r²SCAN+rVV10's value.", "zero_point_term_to_add_eV": {"r²SCAN+rVV10": -0.01}}, {"quantity": "reverse barrier, for a move to another site", "definition": "The energy of saddle 1 less that of intermediate 1. It's the largest such rise on the way back from the path's end. Each method takes its own largest such value, among the sound states that it calculated, so in RPBE it's from the path's end to saddle 1.", "eV": {"r²SCAN+rVV10": 0.66, "HSE06-D3(BJ)": 0.64, "rev-vdW-DF2": 0.59, "RPBE": 0.94, "ωB97M-V": 0.66}, "agreement": "The slab's 4 methods with dispersion span 0.07 eV, or 11% of r²SCAN+rVV10's value.", "zero_point_term_to_add_eV": {"r²SCAN+rVV10": 0.0}}, {"quantity": "largest rise", "definition": "Each method's own largest rise from one state to a later one, between the reactants and the products, among the states that it calculated. In r²SCAN+rVV10 it's from the surface before the step to the products apart.", "eV": {"r²SCAN+rVV10": 2.6, "HSE06-D3(BJ)": 2.54, "rev-vdW-DF2": 2.11, "RPBE": 1.4, "ωB97M-V": 2.45}, "agreement": "The slab's 4 methods with dispersion span 0.49 eV, or 19% of r²SCAN+rVV10's value.", "zero_point_term_to_add_eV": {"r²SCAN+rVV10": -0.03}}, {"quantity": "reaction energy", "definition": "The energy of the products apart less that of the surface before the step. It's negative where the step releases energy. The surface after is the lowest of 2 relaxed forms.", "eV": {"r²SCAN+rVV10": 2.6, "HSE06-D3(BJ)": 2.54, "rev-vdW-DF2": 2.11, "RPBE": 1.16, "ωB97M-V": 2.45}, "agreement": "The slab's 4 methods with dispersion agree on the sign, and span 0.49 eV, or 19% of r²SCAN+rVV10's value. RPBE, without dispersion, has the same sign as r²SCAN+rVV10.", "zero_point_term_to_add_eV": {"r²SCAN+rVV10": -0.03}}, {"quantity": "reaction energy before anything leaves, for a move to another site", "definition": "The energy of the path's end less that of the surface before the step.", "eV": {"r²SCAN+rVV10": 0.27, "HSE06-D3(BJ)": 0.19, "rev-vdW-DF2": 0.07, "RPBE": -0.24, "ωB97M-V": 0.2}, "agreement": "The slab's 4 methods with dispersion agree on the sign, and span 0.20 eV, or 74% of r²SCAN+rVV10's value. RPBE, without dispersion, has the opposite sign to r²SCAN+rVV10.", "zero_point_term_to_add_eV": {"r²SCAN+rVV10": -0.01}}, {"quantity": "desorption energy of what leaves", "definition": "The energy of the products apart less that of the path's end. It includes the surface's relaxation afterwards, and no barrier to it was searched for.", "eV": {"r²SCAN+rVV10": 2.33, "HSE06-D3(BJ)": 2.35, "rev-vdW-DF2": 2.04, "RPBE": 1.4, "ωB97M-V": 2.25}, "agreement": "The slab's 4 methods with dispersion agree on the sign, and span 0.31 eV, or 13% of r²SCAN+rVV10's value. RPBE, without dispersion, has the same sign as r²SCAN+rVV10.", "zero_point_term_to_add_eV": {"r²SCAN+rVV10": -0.02}}], "notes": ["A separate search over sites and conformers found no product of this equation alone that lies more than 0.05 eV below this path's.", "The first search's path had its top at +0.73 eV from the surface before the step in r²SCAN+rVV10, and a saddle at which none of the step's bonds was clearly changing. So the search was repeated from another seed. That gave a path whose saddles and end reach +0.72 eV, and whose reaction energy, with any further reactions, is +2.60 eV. It was less sound or not clearly better, so this record gives the first. The first's reaction energy is +2.60 eV."], "states": {"about": "All of these are r²SCAN+rVV10's, unless a key names another method. An atom's number is its place in the cell, and a bonded neighbour is any atom within about 1.3 times the sum of the covalent radii, which at a saddle can be a mere contact. Energies count from the surface before the step, with any arriving gas far away. An imaginary wavenumber is from DFT's curvature along a direction that the optimiser's model gave, so its size is a lower limit. Stiff vibrations are the harmonic ones above 1300 cm⁻¹, of the atoms around the reacting bonds alone. A slab's gap and edges are those of the whole thin slab at its k-points, surface states and underside included, so they aren't the material's own. Those points omit Γ, so they can overstate even the slab's gap, and serve only to compare states. Where a molecule has no bound empty level, its LUMO is a state of its box. The dipole is the whole cell's, and is positive where its positive end is on top.", "in_order": [{"state": "the surface before the step", "is": "a minimum", "energy_eV": 0.0, "lengths_Å": {"In49–As43": 2.78, "In49–As59": 2.71, "F63–In53": 2.19}, "stiff_vibrations_per_cm": [2193], "bonded_neighbours_Å": {"As43": "In37 2.62, In28 2.64, In39 2.64, In49 2.78", "In49": "F65 1.97, F61 2.02, F63 2.21, As59 2.71, As43 2.78", "In53": "F63 2.19, As47 2.61, As59 2.62, As57 2.64", "As59": "H66 1.51, In38 2.59, In53 2.62, In49 2.71", "F63": "In53 2.19, In49 2.21"}, "bader_charges_e": {"As43": -0.77, "In49": 1.72, "In53": 1.01, "As59": -0.34, "F63": -0.79}, "gap_eV": {"r²SCAN+rVV10": 1.72, "HSE06-D3(BJ)": 2.06}, "band_edges_from_the_vacuum_eV": {"r²SCAN+rVV10": {"highest_filled": -5.92, "lowest_empty": -4.2}, "HSE06-D3(BJ)": {"highest_filled": -6.1, "lowest_empty": -4.04}}, "dipole_e_Å": -0.45}, {"state": "the path's start", "is": "a minimum", "energy_eV": 0.0, "lengths_Å": {"In49–As43": 2.77, "In49–As59": 2.71, "F63–In53": 2.19}}, {"state": "saddle 1", "is": "a saddle", "energy_eV": 0.73, "lengths_Å": {"In49–As43": 2.66, "In49–As59": 3.11, "F63–In53": 3.69}, "imaginary_wavenumber_per_cm": 52, "stiff_vibrations_per_cm": [2155], "bonded_neighbours_Å": {"As43": "In37 2.63, In39 2.65, In28 2.66, In49 2.66", "In49": "F63 1.99, F65 1.99, F61 2.10, As43 2.66, As59 3.11, As55 3.20", "In53": "As57 2.60, As59 2.60, As47 2.62", "As59": "H66 1.52, In53 2.60, In38 2.63, In49 3.11", "F63": "In49 1.99"}, "bader_charges_e": {"As43": -0.8, "In49": 1.74, "In53": 0.78, "As59": -0.19, "F63": -0.76}, "gap_eV": {"r²SCAN+rVV10": 1.72, "HSE06-D3(BJ)": 2.05}, "dipole_e_Å": -0.36, "other_bonds_since_the_reactants": "In50–F61 formed"}, {"state": "intermediate 1", "is": "a minimum", "energy_eV": 0.07, "lengths_Å": {"In49–As43": 2.8, "In49–As59": 3.35, "F63–In53": 5.37}, "stiff_vibrations_per_cm": [2149], "bonded_neighbours_Å": {"As43": "In37 2.62, In28 2.63, In39 2.63, In49 2.80", "In49": "F63 1.97, F61 2.02, F65 2.20, As55 2.72, As43 2.80", "In53": "As57 2.58, As59 2.61, As47 2.62", "As59": "H66 1.52, In53 2.61, In38 2.64", "F63": "In49 1.97"}, "bader_charges_e": {"As43": -0.77, "In49": 1.73, "In53": 0.73, "As59": -0.18, "F63": -0.75}, "gap_eV": {"r²SCAN+rVV10": 1.72, "HSE06-D3(BJ)": 2.05}, "dipole_e_Å": -0.46, "other_bonds_since_the_reactants": "In49–As55 and In51–F65 formed"}, {"state": "saddle 2", "is": "a saddle", "energy_eV": 0.72, "lengths_Å": {"In49–As43": 3.39, "In49–As59": 5.11, "F63–In53": 5.48}, "imaginary_wavenumber_per_cm": 37, "stiff_vibrations_per_cm": [2106], "bonded_neighbours_Å": {"As43": "In37 2.61, In39 2.62, In28 2.66", "In49": "F63 1.95, F61 2.00, F65 2.14, As56 2.63", "In53": "As57 2.58, As59 2.60, As47 2.64", "As59": "H66 1.53, In53 2.60, In38 2.63", "F63": "In49 1.95"}, "bader_charges_e": {"As43": -0.72, "In49": 1.76, "In53": 0.72, "As59": -0.1, "F63": -0.73}, "gap_eV": {"r²SCAN+rVV10": 1.59, "HSE06-D3(BJ)": 1.93}, "dipole_e_Å": -0.33, "other_bonds_since_the_reactants": "In49–As56 and In51–F65 formed"}, {"state": "the path's end", "is": "a minimum", "energy_eV": 0.27, "lengths_Å": {"In49–As43": 4.54, "In49–As59": 6.25, "F63–In53": 5.94}, "stiff_vibrations_per_cm": [2099], "bonded_neighbours_Å": {"As43": "In37 2.60, In39 2.61, In28 2.63", "In49": "F61 1.95, F63 1.96, F65 2.09, As56 2.60", "In53": "As57 2.58, As59 2.60, As47 2.63", "As59": "H66 1.53, In53 2.60, In38 2.64", "F63": "In49 1.96"}, "bader_charges_e": {"As43": -0.6, "In49": 1.79, "In53": 0.72, "As59": -0.13, "F63": -0.74}, "gap_eV": {"r²SCAN+rVV10": 1.54, "HSE06-D3(BJ)": 1.89}, "dipole_e_Å": -0.53, "other_bonds_since_the_reactants": "In49–As56 and In51–F65 formed"}, {"state": "the surface after the step", "is": "a minimum", "stiff_vibrations_per_cm": [2097], "bonded_neighbours_Å": {"As43": "In37 2.60, In28 2.62, In39 2.62", "In53": "As57 2.58, As59 2.60, As47 2.61", "As59": "H66 1.53, In53 2.60, In38 2.64"}, "bader_charges_e": {"As43": -0.66, "In53": 0.72, "As59": -0.17}, "gap_eV": {"r²SCAN+rVV10": 1.7, "HSE06-D3(BJ)": 2.03}, "band_edges_from_the_vacuum_eV": {"r²SCAN+rVV10": {"highest_filled": -5.18, "lowest_empty": -3.48}, "HSE06-D3(BJ)": {"highest_filled": -5.32, "lowest_empty": -3.29}}, "dipole_e_Å": 0.21}, {"state": "the leaving gas", "is": "a molecule of InF₃", "bonded_neighbours_Å": {"In49": "F65 1.92, F63 1.92, F61 1.92", "F63": "In49 1.92"}, "bader_charges_e": {"In49": 2.05, "F63": -0.68}, "homo_lumo_gap_eV": {"r²SCAN+rVV10": 5.51, "HSE06-D3(BJ)": 6.92}}]}, "structures": {"about": "Positions in Å of the reacting groups and the atoms that hold them, with the vacuum along +z. The minima and saddles are r²SCAN+rVV10's. The slab is periodic in its plane, so two bonded atoms may be printed a cell apart.", "the path's start": "In28 4.30 12.13 10.63; In37 2.19 9.17 12.60; In38 2.24 15.31 12.60; In39 6.36 9.16 12.86; As43 4.25 10.76 12.88; As47 -0.02 10.60 12.65; In49 3.53 11.47 15.46; In50 4.51 6.51 14.46; In51 8.73 12.58 14.48; In53 0.09 12.33 14.60; As55 6.30 13.42 14.86; As56 6.53 7.88 15.22; As57 -2.02 13.79 15.22; As59 2.30 13.75 14.67; F61 4.05 9.54 15.75; F63 1.40 10.99 15.73; F65 4.16 12.25 17.16; H66 1.99 14.63 15.85", "saddle 1": "In28 4.31 12.16 10.61; In37 2.17 9.12 12.66; In38 2.26 15.22 12.76; In39 6.46 9.07 12.81; As43 4.32 10.63 12.79; As47 0.00 10.62 12.74; In49 4.26 11.12 15.41; In50 4.49 6.78 14.64; In51 8.58 12.58 14.48; In53 -0.03 12.59 14.47; As55 6.20 13.58 14.76; As56 6.72 7.88 15.21; As57 -2.17 13.89 15.17; As59 2.39 13.51 14.74; F61 4.12 9.02 15.46; F63 2.66 11.22 16.58; F65 6.01 11.09 16.36; H66 2.05 14.49 15.85", "saddle 2": "In28 4.32 12.09 10.67; In37 2.31 9.33 12.63; In38 2.13 15.04 12.82; In39 6.36 9.22 12.42; As43 4.40 10.85 13.02; As47 0.01 10.66 12.75; In49 5.71 9.89 16.00; In50 4.41 6.35 14.39; In51 8.39 12.38 14.70; In53 -0.11 12.65 14.48; As55 6.32 13.92 15.15; As56 6.53 7.75 14.70; As57 -2.31 13.78 15.20; As59 2.28 13.54 14.98; F61 4.50 8.67 17.02; F63 4.88 11.58 16.48; F65 7.67 10.75 16.02; H66 1.68 14.69 15.78", "the path's end": "In28 4.31 12.07 10.67; In37 2.32 9.36 12.58; In38 2.16 15.04 12.81; In39 6.31 9.31 12.56; As43 4.33 10.94 13.04; As47 0.00 10.64 12.74; In49 6.70 9.47 16.63; In50 4.41 6.32 14.40; In51 8.53 12.41 14.66; In53 -0.09 12.64 14.45; As55 6.25 13.65 15.05; As56 6.58 7.68 14.74; As57 -2.24 13.86 15.18; As59 2.28 13.57 14.99; F61 7.29 8.86 18.38; F63 5.03 10.51 16.57; F65 8.22 10.80 16.11; H66 1.61 14.72 15.76"}, "notes_on_the_results": {"doubts": ["At saddle 1 none of the step's own bonds is clearly forming or breaking: each is either well beyond a bond's length or little changed by the unstable mode, in which F63 moves most. So it's either a very loose saddle or that of another motion on the way, such as a group's turning. Values that rest on it are this path's, and a better path may lie lower."]}, "run_times": ["search for the lowest product with the learned potential PET-MAD and D3(BJ), 5 runs (62 to 66 atoms): 77 to 195 s each on 16 vCPUs (AMD EPYC, Intel Xeon).", "r²SCAN+rVV10 relaxation, with the learned potential PET-MAD choosing the steps, 16 runs (60 to 66 atoms): 68 to 282 s each on 16 vCPUs (AMD EPYC, Intel Xeon).", "r²SCAN+rVV10 single point, with a search for lower electronic states, 27 runs (60 to 66 atoms): 119 to 837 s each on 16 vCPUs (AMD EPYC, Intel Xeon).", "r²SCAN+rVV10 relaxation of a molecule in the DFT code, with the learned potential PET-MAD choosing the steps, 4 runs (2 to 4 atoms): 11 to 54 s each on 8 vCPUs (AMD EPYC, Intel Xeon).", "r²SCAN+rVV10 single point of a molecule in the DFT code, with a search for lower electronic states, 4 runs (2 to 4 atoms): 17 to 55 s each on 8 vCPUs (AMD EPYC, Intel Xeon).", "relaxations with the learned potential PET-MAD and D3(BJ) (66 atoms): 81 s on 8 vCPUs (AMD EPYC).", "search for the step's paths with the learned potential PET-MAD and D3(BJ), 2 runs (66 atoms): 2,801 to 4,784 s each on 16 vCPUs (AMD EPYC).", "starts for a second search with the learned potential PET-MAD and D3(BJ), 2 runs (66 atoms): 101 to 123 s each on 8 vCPUs (AMD EPYC).", "searches for saddles and their ends with a learned potential, and not DFT, 2 runs (66 atoms): 13 to 55 s each on one shared H100.", "single points on a second search's paths with the learned potential PET-MAD and D3(BJ), 2 runs (66 atoms): 41 to 47 s each on 4 vCPUs (Intel Xeon).", "r²SCAN+rVV10 search for saddles and their ends in the DFT code, with the learned potential PET-MAD choosing the steps, 2 runs (66 atoms): 2,060 to 3,813 s each on 16 vCPUs (AMD EPYC, Intel Xeon).", "first guesses at the step's saddles with the learned potential PET-MAD and D3(BJ) (66 atoms): 146 s on 16 vCPUs (AMD EPYC).", "relaxations with a learned potential, and not DFT (62 atoms): 7 s on one shared H100.", "checks of the proposed structures with the learned potential PET-MAD and D3(BJ) (66 atoms): 35 s on 8 vCPUs (Intel Xeon).", "rev-vdW-DF2 single point of a molecule in the DFT code, with a search for lower electronic states (4 atoms): 31 s on 8 vCPUs (Intel Xeon).", "RPBE single point of a molecule in the DFT code, with a search for lower electronic states (4 atoms): 15 s on 8 vCPUs (Intel Xeon).", "HSE06-D3(BJ) single point of a molecule in the DFT code, with a search for lower electronic states (4 atoms): 55 s on 8 vCPUs (Intel Xeon).", "ωB97M-V single point of a molecule in the DFT code, with a search for lower electronic states (4 atoms): 82 s on 8 vCPUs (Intel Xeon).", "rev-vdW-DF2 single point, with a search for lower electronic states, 3 runs (66 atoms): 126 to 518 s each on 16 vCPUs (Intel Xeon, Intel Xeon 6975P-C).", "RPBE single point, with a search for lower electronic states, 3 runs (66 atoms): 82 to 300 s each on 16 vCPUs (AMD EPYC, Intel Xeon, Intel Xeon Platinum 8259CL).", "HSE06-D3(BJ) single point, with a search for lower electronic states, 3 runs (66 atoms): 27 to 30 s each on one H100.", "ωB97M-V single point, with a search for lower electronic states, 3 runs (66 atoms): 86 to 91 s each on one H100.", "rev-vdW-DF2 single points on 4 structures in the DFT code, with a search for lower electronic states, 2 runs (66 atoms): 433 to 579 s each on 16 vCPUs (AMD EPYC, Intel Xeon).", "RPBE single points on 4 structures in the DFT code, with a search for lower electronic states, 2 runs (66 atoms): 512 to 708 s each on 16 vCPUs (AMD EPYC, Intel Xeon).", "HSE06-D3(BJ) single points on 4 structures in the DFT code, with a search for lower electronic states, 2 runs (66 atoms): 117 s each on one H100.", "ωB97M-V single points on 4 structures in the DFT code, with a search for lower electronic states, 2 runs (66 atoms): 343 to 348 s each on one H100.", "r²SCAN+rVV10 force constants by finite differences in the DFT code, 11 runs (62 to 66 atoms): 1,131 to 5,457 s each on 16 vCPUs (AMD EPYC, Intel Xeon, Intel Xeon 6975P-C).", "r²SCAN+rVV10 force constants by finite differences in the DFT code (4 atoms): 197 s on 8 vCPUs (Intel Xeon)."]}